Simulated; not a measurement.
{"material": "amorphous SiO₂/largely crystalline HfO₂ with an oxide layer of 50% Ge and 50% La", "family": "dipole layers between amorphous silica and largely crystalline hafnia", "design": {"dopant": "Ge", "codopant": "La", "share": 50}, "added_cations_1e14_per_cm2": {"Ge": 3.63, "La": 3.63}, "method": "Learned potentials made this structure. NEP89 quenched the two films, and PET-MAD relaxed them, and then, with every mass set to 25 u, melted the middle of the stack at 5000 K, held it at 3200 K for 4.5 ps, cooled it to 1400 K in 9 ps and then to 100 K, and relaxed it. r²SCAN at 500 eV (PAW, Γ point, dipole correction) then relaxed it for up to 12 steps, towards 0.12 eV/Å. Atoms tagged 0 stayed where the potentials put them, and those tagged 2 moved as one body. The undoped stacks' and crystalline oxides' values were calculated beforehand in the DFT code, with the same PAW files. A threshold shift is the vacuum step of a blank, which is the same stack with a layer of HfO₂, less this stack's.", "check_against_measurements": "This method missed its check: for six elements, differences between mean shifts were 0.32 V off, where 0.25 was allowed and predicting no change gives 0.44. That supports a large change's direction, and not its size. The other quantities are unchecked. No measured shift was compared for Ge.", "limits": "There is no silicon channel, gate metal or fixed charge, and the layer was put at the interface by hand. The potentials have no explicit long-range electrostatics. PET-MAD's energies favour large dipoles more than r²SCAN's do, so it probably exaggerates differences between layers. The slab's free faces can set its gap. The melt's height is fixed by an assumed volume for each oxide, which the added thickness mostly repeats.", "note": "This is one small glass. Its step scatters from glass to glass by 0.6 to 1.2 V, depending on the layer, so only the mean of many is a prediction. A state's shares are as the DFT code divides it among the atoms, and another division would give other shares.", "zero_of_the_shifts": "The blank only adds HfO₂ to HfO₂, which should shift nothing, yet its vacuum step lies 0.26 ± 0.05 V from that of the stack with no layer, for an unknown cause. So the zero of these shifts is unsure by about that much, and those from the blank were mostly more negative than the measured ones.", "threshold_shift_of_all_cells_V": {"mean": -0.325, "standard_error": 0.071, "cells": 128, "mean_from_the_stack_with_no_layer": -0.06}, "r2SCAN": {"vacuum_step_hafnia_less_silica_eV": -1.422, "slab_gap_eV": 4.41, "highest_filled_state_shares": {"Si": 0.01, "O": 0.94, "Hf": 0.02, "La": 0.02, "Ge": 0.0}, "lowest_empty_state_shares": {"Si": 0.0, "O": 0.39, "Hf": 0.61, "La": 0.0, "Ge": 0.0}, "threshold_shift_V": -0.411, "largest_force_left_eV_per_angstrom": 0.116, "dopants": {"Ge": {"effective_coordination_number": 3.97, "oxygen_bond_angstrom": 1.751, "share_of_its_oxygens_on_Si": 0.47, "share_of_its_oxygens_on_Hf": 0.27}, "La": {"effective_coordination_number": 4.6, "oxygen_bond_angstrom": 2.398, "share_of_its_oxygens_on_Si": 0.38, "share_of_its_oxygens_on_Hf": 0.44}}, "Si_O_Si_bridges": 42, "oxygens_on_one_Si": 12, "O_O_bonds": 0}, "structure_from_the_learned_potentials": {"cell_angstrom": [10.5, 10.5, 30.0], "elements": "Si O O O O Si O Si O O O O O O O O Si O O O O Si Si O Si Si Si Si O O O O O O O O O Si O O O Si Si O O O Si O Si Si Si Si O O Si O O O O O O O Si Si O O Si Si O Si O O Hf O O O Hf O O Hf O Hf Hf Hf O O O Hf Hf Hf O O O O O O O O O O O Hf O Hf Hf O O O Hf Hf O Hf O Hf O O O O O Hf Hf O O O O O Hf O O O O Hf Hf O Hf O O O O O O O Hf Hf O O La La La O O O O O O Ge O La Ge O O Ge Ge O O O", "tags": "1111100110011010000000000111011101111111110010011001101101101011000000012121111111212112121212121221222211211111112122222122211122122111222212221111111111111111111111", "positions_angstrom": [[1.524, 8.796, 13.267], [7.078, 4.747, 12.056], [5.304, 1.074, 15.05], [5.477, 6.207, 13.795], [4.142, 10.383, 10.7], [8.188, 0.898, 7.079], [1.486, 5.811, 5.43], [2.885, 0.452, 11.476], [9.687, 6.446, 11.21], [5.612, 6.841, 7.426], [10.018, 4.666, 8.689], [7.977, 3.229, 10.016], [9.745, 3.84, 16.206], [2.063, 1.444, 8.05], [8.93, 8.984, 10.506], [3.98, 1.221, 6.101], [5.26, 0.381, 6.672], [0.76, 6.857, 7.745], [5.217, 0.581, 8.272], [10.128, 4.132, 6.183], [8.543, 2.496, 7.405], [6.962, 6.324, 8.225], [1.515, 7.2, 6.339], [6.756, 0.891, 6.267], [4.861, 9.972, 9.381], [0.296, 5.244, 11.242], [9.37, 2.52, 10.542], [2.332, 9.833, 15.863], [9.312, 0.175, 6.104], [2.163, 3.29, 17.085], [5.417, 3.258, 10.744], [1.121, 5.206, 12.586], [3.102, 7.544, 6.553], [0.193, 8.634, 12.374], [3.532, 1.846, 12.06], [2.48, 9.964, 12.674], [6.296, 9.428, 9.973], [1.492, 6.016, 13.906], [1.661, 0.371, 10.404], [10.22, 1.659, 9.43], [6.523, 5.438, 9.538], [5.052, 2.477, 12.146], [1.259, 4.335, 6.143], [4.125, 8.691, 8.688], [1.398, 5.616, 10.085], [7.865, 5.227, 7.359], [2.407, 1.551, 6.42], [1.197, 9.349, 14.773], [7.761, 8.775, 14.04], [0.943, 5.465, 8.566], [9.067, 4.085, 7.438], [7.768, 9.155, 9.386], [6.269, 1.403, 12.429], [0.387, 9.993, 7.969], [9.375, 7.968, 11.694], [2.374, 4.892, 14.675], [1.448, 0.438, 5.724], [8.986, 1.486, 11.732], [3.806, 9.121, 15.692], [7.754, 7.709, 8.658], [10.24, 3.734, 11.149], [8.077, 10.421, 8.424], [6.76, 4.188, 10.549], [6.174, 4.845, 13.424], [0.643, 8.482, 5.786], [5.111, 9.277, 6.347], [0.287, 9.986, 6.346], [4.492, 8.036, 7.231], [2.027, 2.975, 5.686], [0.948, 0.635, 8.97], [1.867, 4.512, 7.646], [6.11, 8.842, 14.223], [8.419, 9.754, 23.032], [5.973, 6.231, 20.742], [4.538, 9.747, 24.518], [5.924, 9.764, 20.344], [9.908, 0.99, 20.32], [5.928, 1.188, 18.638], [8.875, 6.27, 20.775], [2.319, 6.289, 19.105], [3.407, 2.728, 20.896], [4.838, 7.972, 20.406], [0.584, 0.993, 24.129], [2.203, 9.847, 19.127], [7.304, 1.005, 22.748], [0.687, 7.399, 19.262], [2.463, 0.939, 15.826], [5.835, 1.0, 24.142], [7.393, 6.146, 19.128], [3.176, 6.238, 23.038], [0.764, 1.334, 18.612], [1.729, 9.74, 24.556], [0.996, 4.716, 19.371], [4.538, 6.242, 24.519], [3.405, 6.274, 20.889], [1.73, 6.238, 24.556], [2.292, 7.38, 13.433], [6.983, 6.254, 24.57], [1.733, 2.739, 24.555], [8.608, 8.252, 18.783], [4.588, 4.498, 22.554], [0.586, 7.991, 24.133], [4.584, 0.995, 22.557], [0.585, 4.491, 24.132], [2.082, 2.89, 19.308], [4.531, 4.693, 16.376], [4.541, 2.75, 24.511], [6.178, 4.5, 18.882], [7.335, 2.733, 19.058], [9.784, 8.188, 20.42], [8.512, 0.912, 18.791], [4.774, 1.022, 20.404], [7.785, 6.115, 17.175], [9.908, 4.322, 20.484], [9.831, 1.005, 22.545], [6.09, 7.749, 18.758], [9.835, 7.999, 22.549], [4.588, 7.99, 22.56], [9.788, 9.754, 24.503], [5.835, 4.5, 24.144], [8.421, 6.254, 23.038], [8.654, 9.834, 20.923], [7.306, 8.002, 22.752], [6.984, 2.752, 24.564], [6.981, 9.752, 24.561], [5.953, 2.717, 20.644], [4.87, 4.497, 20.466], [0.642, 9.812, 20.36], [2.057, 0.99, 22.741], [9.79, 6.249, 24.511], [8.687, 4.351, 18.958], [8.419, 2.755, 23.033], [3.174, 9.741, 23.039], [8.614, 2.658, 20.845], [7.097, 9.738, 18.678], [0.203, 6.471, 14.722], [9.833, 4.502, 22.548], [2.062, 7.989, 22.748], [7.306, 4.507, 22.753], [2.058, 4.49, 22.742], [0.634, 2.65, 20.733], [9.792, 2.75, 24.505], [5.837, 7.998, 24.146], [3.174, 2.742, 23.034], [3.49, 4.47, 18.991], [3.325, 1.083, 18.887], [4.682, 2.328, 16.762], [9.91, 7.01, 16.663], [0.386, 1.849, 16.349], [5.136, 3.568, 13.355], [7.181, 4.71, 14.757], [8.285, 8.079, 15.377], [6.303, 9.587, 16.863], [8.277, 10.294, 13.822], [3.359, 8.112, 18.982], [8.132, 3.534, 15.647], [2.092, 6.215, 17.103], [5.976, 6.735, 15.932], [7.896, 1.322, 13.082], [8.142, 7.898, 12.737], [7.152, 2.826, 16.916], [5.376, 9.919, 15.4], [2.799, 4.817, 16.347], [3.437, 9.814, 20.885], [8.525, 2.315, 14.392], [1.595, 9.417, 17.254]]}, "structure_after_r2SCAN": {"cell_angstrom": [10.5, 10.5, 30.0], "elements": "Si O O O O Si O Si O O O O O O O O Si O O O O Si Si O Si Si Si Si O O O O O O O O O Si O O O Si Si O O O Si O Si Si Si Si O O Si O O O O O O O Si Si O O Si Si O Si O O Hf O O O Hf O O Hf O Hf Hf Hf O O O Hf Hf Hf O O O O O O O O O O O Hf O Hf Hf O O O Hf Hf O Hf O Hf O O O O O Hf Hf O O O O O Hf O O O O Hf Hf O Hf O O O O O O O Hf Hf O O La La La O O O O O O Ge O La Ge O O Ge Ge O O O", "tags": "1111100110011010000000000111011101111111110010011001101101101011000000012121111111212112121212121221222211211111112122222122211122122111222212221111111111111111111111", "positions_angstrom": [[1.402, 8.941, 13.388], [7.017, 4.77, 12.054], [5.117, 1.435, 15.101], [5.316, 6.376, 13.574], [4.154, 10.377, 10.711], [8.188, 0.898, 7.079], [1.486, 5.811, 5.43], [2.877, 0.425, 11.471], [9.617, 6.539, 11.262], [5.612, 6.841, 7.426], [10.018, 4.666, 8.689], [7.983, 3.229, 10.062], [9.262, 4.153, 16.339], [2.063, 1.444, 8.05], [8.927, 9.038, 10.506], [3.98, 1.221, 6.101], [5.26, 0.381, 6.672], [0.76, 6.857, 7.745], [5.217, 0.581, 8.272], [10.128, 4.132, 6.183], [8.543, 2.496, 7.405], [6.962, 6.324, 8.225], [1.515, 7.2, 6.339], [6.756, 0.891, 6.267], [4.861, 9.972, 9.381], [0.251, 5.355, 11.271], [9.386, 2.568, 10.624], [2.136, 10.263, 15.904], [9.312, 0.175, 6.104], [1.665, 3.64, 17.289], [5.4, 3.253, 10.71], [1.087, 5.415, 12.61], [3.102, 7.544, 6.553], [0.083, 8.72, 12.484], [3.49, 1.841, 12.038], [2.454, 9.941, 12.665], [6.294, 9.425, 9.966], [1.155, 6.165, 14.02], [1.678, 0.319, 10.376], [10.231, 1.667, 9.524], [6.526, 5.429, 9.528], [4.975, 2.539, 12.132], [1.259, 4.335, 6.143], [4.125, 8.691, 8.688], [1.348, 5.675, 10.093], [7.865, 5.227, 7.359], [2.407, 1.551, 6.42], [1.071, 9.708, 14.789], [7.519, 8.904, 14.025], [0.943, 5.465, 8.566], [9.067, 4.085, 7.438], [7.766, 9.158, 9.384], [6.213, 1.511, 12.499], [0.387, 9.993, 7.969], [9.285, 8.061, 11.755], [1.864, 5.012, 14.913], [1.448, 0.438, 5.724], [9.0, 1.634, 11.914], [3.619, 9.553, 15.815], [7.754, 7.709, 8.658], [10.231, 3.826, 11.191], [8.077, 10.421, 8.424], [6.742, 4.184, 10.546], [6.007, 4.978, 13.33], [0.643, 8.482, 5.786], [5.111, 9.277, 6.347], [0.287, 9.986, 6.346], [4.492, 8.036, 7.231], [2.027, 2.975, 5.686], [0.948, 0.635, 8.97], [1.867, 4.512, 7.646], [5.87, 9.166, 14.234], [7.814, 10.245, 23.162], [5.378, 6.718, 20.857], [3.933, 10.238, 24.648], [5.336, 10.263, 20.513], [9.327, 1.474, 20.451], [5.356, 1.638, 18.755], [8.287, 6.744, 20.912], [1.764, 6.786, 19.225], [2.816, 3.235, 21.032], [4.256, 8.474, 20.545], [-0.021, 1.484, 24.259], [1.622, 10.29, 19.27], [6.699, 1.496, 22.879], [0.196, 7.962, 19.411], [2.239, 1.379, 15.781], [5.231, 1.491, 24.272], [6.781, 6.671, 19.238], [2.571, 6.729, 23.168], [0.188, 1.78, 18.741], [1.124, 10.231, 24.686], [0.429, 5.23, 19.533], [3.933, 6.733, 24.65], [2.803, 6.755, 21.02], [1.126, 6.729, 24.687], [2.078, 7.517, 13.783], [6.379, 6.745, 24.7], [1.128, 3.23, 24.686], [8.035, 8.634, 18.937], [3.983, 4.989, 22.685], [-0.018, 8.482, 24.263], [3.98, 1.486, 22.687], [-0.02, 4.982, 24.262], [1.507, 3.359, 19.454], [4.058, 5.039, 16.476], [3.936, 3.241, 24.642], [5.615, 4.956, 19.042], [6.764, 3.214, 19.19], [9.217, 8.658, 20.542], [7.942, 1.392, 18.961], [4.195, 1.494, 20.527], [7.063, 6.495, 17.278], [9.313, 4.82, 20.605], [9.226, 1.496, 22.675], [5.519, 8.298, 18.925], [9.231, 8.49, 22.68], [3.984, 8.481, 22.69], [9.184, 10.245, 24.633], [5.23, 4.991, 24.274], [7.817, 6.745, 23.168], [8.044, 10.291, 21.03], [6.702, 8.493, 22.882], [6.379, 3.242, 24.694], [6.376, 10.242, 24.692], [5.362, 3.176, 20.774], [4.285, 4.968, 20.589], [0.037, 10.309, 20.497], [1.453, 1.481, 22.871], [9.185, 6.739, 24.641], [8.141, 4.85, 19.044], [7.815, 3.246, 23.164], [2.569, 10.232, 23.169], [8.012, 3.171, 20.969], [6.596, 10.186, 18.87], [-0.246, 6.609, 14.635], [9.228, 4.993, 22.679], [1.457, 8.48, 22.878], [6.701, 4.998, 22.884], [1.453, 4.981, 22.873], [0.033, 3.137, 20.847], [9.187, 3.241, 24.635], [5.232, 8.489, 24.277], [2.569, 3.233, 23.164], [2.92, 4.961, 19.095], [2.738, 1.542, 19.048], [4.218, 2.62, 16.785], [9.318, 6.776, 16.621], [0.07, 2.114, 16.437], [4.955, 3.718, 13.256], [6.875, 4.865, 14.755], [7.88, 8.068, 15.332], [6.156, 10.043, 16.93], [8.18, 10.389, 13.916], [2.819, 8.582, 19.093], [7.703, 3.669, 15.729], [1.552, 6.574, 17.205], [5.474, 6.97, 15.747], [7.817, 1.423, 13.183], [7.967, 8.074, 12.704], [6.656, 3.188, 17.028], [5.239, 10.283, 15.463], [2.33, 5.148, 16.576], [2.831, 10.278, 21.016], [8.273, 2.403, 14.596], [1.313, 10.049, 17.292]]}, "run_times": ["melt and quench of 2 cells with the learned potential PET-MAD, 64 runs (166 atoms): 2,904 to 7,029 s each on 4 vCPUs (AMD EPYC, Intel Xeon).", "r²SCAN relaxation, 128 runs (166 atoms): 100 to 1,535 s each on 16 vCPUs (AMD EPYC, Intel Xeon).", "HSE06 single point, 4 runs (166 atoms): 404 to 807 s each on 16 vCPUs (AMD EPYC, Intel Xeon)."]}